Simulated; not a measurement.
{"formula": "La10Sn3Ge3", "space_group": "P-62m", "property": "relaxed structure and formation energy", "method": {"name": "r²SCAN", "program": "dft", "known_error": "On alloys and other crystals with few anions or none in our tests, it missed measured formation enthalpies by 0.05 eV per atom and volumes by 1.5% on average. Its competing phases and elements may have used any of our builds. Put on one zero, their energies agreed within 0.13 meV per atom in nine of ten, but about one magnetic run in fifty ended in another state."}, "notes": ["A learned potential took the relaxation's first steps, and DFT finished it. No distortion of lower symmetry was looked for, except any that an order of spins or orbitals brings, so the crystal may be unstable against one.", "The values with spin–orbit coupling rest on a further run, with no atom moved and the spins started along c. All the others leave it out.", "The hull is built from a list of measured and predicted phases of these elements, in the same method. Most of those were relaxed by a learned potential and then loosely by DFT, which in a few left the potential's cell as it was.", "The states at the Fermi level are averaged over about 0.1 eV.", "A label such as La1 counts that element's sites, in the structure's order.", "The formation energy is relative to double hcp La, grey Sn and diamond Ge.", "Our list of phases has no other structure of this formula, so none was compared.", "r²SCAN puts grey tin, the reference for Sn, about 0.1 eV per atom too far below white tin, the metal (against the real difference in Mehl et al., arXiv:2010.07168). So a metal's formation energy can be about 0.1 eV too high for each Sn atom, as our fit to measured intermetallics also finds, with a wide scatter. That changes its energy above the hull only where elemental Sn is a competing phase.", "r²SCAN can give a metal moments that are too large, or that the real one lacks, and can choose the wrong order."], "caution": "Some of these results are doubtful; see the notes after them.", "structure": {"cell": {"a": 9.38, "c": 6.824}, "sites": [["La", "3f", 0.2641, 0, 0], ["La", "3g", 0.7413, 0, 0.5], ["La", "4h", "1/3", "2/3", 0.2739], ["Sn", "3f", 0.6145, 0, 0], ["Ge", "3g", 0.3785, 0, 0.5]], "relaxed_in": "r²SCAN", "before_relaxation": {"source": "a calculated one from the Alexandria database", "space_group": "P-62m", "cell": {"a": 9.357, "c": 6.772}, "sites": [["La", "3f", 0.2571, 0, 0], ["La", "3g", 0.7498, 0, 0.5], ["La", "4h", "1/3", "2/3", 0.2773], ["Sn", "3f", 0.6107, 0, 0], ["Ge", "3g", 0.3798, 0, 0.5]]}}, "values": {"formation_energy_eV_per_atom": -0.807, "energy_above_hull_meV_per_atom": 54, "cohesive_energy_eV_per_atom": 4.6, "band_gap_eV": 0.0, "states_at_fermi_level_per_eV_per_atom": 0.68, "unenhanced_sommerfeld_coefficient_mJ_per_K2_per_mol_of_atoms": 1.6, "density_g_per_cm3": 6.27, "volume_Å3_per_atom": 32.5, "magnetic_order": "ferromagnetic", "kind_of_order_is_decided_in_this_method": false, "net_moment_μB_per_formula_unit": 4.66, "formation_energy_with_spin_orbit_eV_per_atom": -0.81, "band_gap_with_spin_orbit_eV": 0.0, "states_at_fermi_level_with_spin_orbit_per_eV_per_atom": 0.68, "dimensions_of_bonding": 3, "is_polar": false, "nearest_neighbours_Å": {"La–La": 3.09, "La–Ge": 3.14, "La–Sn": 3.2}, "neighbours": {"La1": "3 Sn (2 at 3.20 and 1 at 3.29 Å), 2 Ge at 3.58 Å and 4 La at 3.97 Å", "La2": "3 Ge (2 at 3.14 and 1 at 3.40 Å), 2 Sn at 3.61 Å and 4 La at 3.85 Å", "La3": "8 La (1 at 3.09 and 7 at 3.74 to 3.97 Å), 3 Ge at 3.32 Å and 3 Sn at 3.46 Å", "Sn": "9 La at 3.20 to 3.61 Å", "Ge": "9 La at 3.14 to 3.58 Å"}, "lowest_mixture_of_other_formulas": [{"formula": "La5Sn2Ge", "space_group": "Pnma", "share_of_atoms": 0.75, "formation_energy_eV_per_atom": -0.862, "structure_is_by_analogy": true}, {"formula": "La4Ge3", "space_group": "I-43d", "share_of_atoms": 0.146, "formation_energy_eV_per_atom": -0.974, "structure_is_by_analogy": true}, {"formula": "La7Ge3", "space_group": "P6_3mc", "share_of_atoms": 0.104, "formation_energy_eV_per_atom": -0.696, "structure_is_from": "Alexandria"}], "energy_above_that_mixture_meV_per_atom": 54}, "notes_on_the_results": {"notes": ["The magnetic order is undecided, since the lowest states are too close to rank with confidence."]}, "run_times": {"relaxation_and_ground_state": ["The learned potential PET-MAD, first guess at the structure, which DFT may not use (16 atoms): 16 s on 4 vCPUs (Intel Xeon).", "r²SCAN single point, 2 runs (16 atoms): 48 s (150 k-points, light settings) and 1.8 min (36 k-points, spin-polarised) on 4 vCPUs (AMD EPYC).", "r²SCAN single point, 14 runs (spin-polarised): from 26 s (16 atoms, 150 k-points, light settings) to 6.9 min (32 atoms, 108 k-points, light settings) on 16 vCPUs, summing to 30 min.", "r²SCAN relaxation, 2 runs (spin-polarised): 71 s (16 atoms, 96 k-points, 7 steps) and 4.5 min (32 atoms, 40 k-points, 5 steps) on 16 vCPUs.", "r²SCAN single point with band energies, 2 runs (16 atoms, 288 k-points, spin-polarised): 69 s (bands at 27 k-points) and 2.0 min (bands at 68 k-points) on 16 vCPUs (AMD EPYC).", "r²SCAN single point with density of states (16 atoms, 45 k-points, 360-point k-mesh for the density of states, spin-polarised): 62 s on 16 vCPUs (AMD EPYC).", "r²SCAN+SOC single point with density of states (16 atoms, 45 k-points, 360-point k-mesh for the density of states): 3.1 min on 16 vCPUs (AMD EPYC).", "Together these used 12 vCPU-hours."]}}